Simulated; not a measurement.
{"formula": "ThS3", "space_group": "P2_1/m", "property": "relaxed structure and formation energy", "method": {"name": "r²SCAN+rVV10", "program": "our DFT code", "known_error": "On layered crystals in our tests, it missed measured formation enthalpies by 0.08 eV per atom and volumes by 1.9% on average. Its competing phases and elements may have used any of our builds. Put on one zero, their energies agreed within 0.13 meV per atom in nine of ten, but about one magnetic run in fifty ended in another state."}, "notes": ["The values with spin–orbit coupling rest on a further run, with no atom moved. All the others leave it out. In our tests on ThN and ThTe, the coupling raised the formation energy by 0.01 eV per atom in our DFT code, but by 0.06 and 0.03 in VASP.", "The hull is built from a list of measured and predicted phases of these elements, in the same method. Most of those were relaxed by a learned potential and then loosely by DFT, which in a few left the potential's cell as it was.", "In our tests the cohesive energies of Th to Cm missed by up to 1 eV per atom.", "A label such as S1 counts that element's sites, in the structure's order.", "The formation energy is relative to fcc Th and orthorhombic S₈.", "Our list of phases has no other structure of this formula, so none was compared.", "Thorium has no stable isotope, so this crystal is radioactive.", "The gap in r²SCAN+rVV10 is typically 20 to 30% too narrow, by our tests."], "structure": {"cell": {"a": 5.464, "b": 4.161, "c": 9.08, "beta": 97.36}, "sites": [["Th", "2e", 0.2154, 0.25, 0.3388], ["S", "2e", 0.0204, 0.25, 0.8372], ["S", "2e", 0.6392, 0.25, 0.8446], ["S", "2e", 0.7369, 0.25, 0.442]], "relaxed_in": "r²SCAN+rVV10", "before_relaxation": {"source": "a calculated one from the Alexandria database", "space_group": "P2_1/m", "cell": {"a": 5.54, "b": 4.16, "c": 9.877, "beta": 96.81}, "sites": [["Th", "2e", 0.219, 0.25, 0.3532], ["S", "2e", 0.0057, 0.25, 0.8127], ["S", "2e", 0.6279, 0.25, 0.8132], ["S", "2e", 0.7385, 0.25, 0.4458]]}}, "values": {"formation_energy_eV_per_atom": -1.744, "energy_above_hull_meV_per_atom": 42, "cohesive_energy_eV_per_atom": 5.64, "band_gap_eV": 2.2, "gap_is_direct": false, "least_direct_gap_eV": 2.31, "density_g_per_cm3": 5.32, "volume_Å3_per_atom": 25.59, "magnetic_order": "none", "formation_energy_with_spin_orbit_eV_per_atom": -1.741, "band_gap_with_spin_orbit_eV": 2.21, "least_direct_gap_with_spin_orbit_eV": 2.31, "dimensions_of_bonding": 2, "is_polar": false, "nearest_neighbours_Å": {"S–S": 2.09, "Th–S": 2.83}, "neighbours": {"Th": "8 S at 2.83 to 2.89 Å", "S1": "1 S at 2.09 Å and 2 Th at 2.83 Å", "S2": "1 S at 2.09 Å and 2 Th at 2.84 Å", "S3": "4 Th (2 at 2.87, 1 at 2.88 and 1 at 2.89 Å)"}, "lowest_mixture_of_other_formulas": [{"formula": "Th2S5", "space_group": "Pbcn", "share_of_atoms": 0.875, "formation_energy_eV_per_atom": -2.041, "structure_is_from": "the Materials Project"}, {"formula": "S", "share_of_atoms": 0.125}], "energy_above_that_mixture_meV_per_atom": 42}, "notes_on_the_results": {"notes": ["DFT reaches this structure both by itself and after a learned potential has taken the relaxation's first steps. No distortion of lower symmetry was looked for, except any that an order of spins or orbitals brings, so the crystal may be unstable against one.", "Through its 8 S, Th shares faces with 2 Th, edges with 4 Th, and corners with 2 Th.", "The strongest bonds, judged by their lengths, form layers, and the shortest contact between those is S–S at 3.65 Å.", "No moments survive from a start with parallel spins.", "The band gap is indirect, from a point near k = (0, 0.14, 0) to the zone-boundary point k = (0.5, 0, 0). The least direct gap lies at Γ. Here k is in the reciprocal axes of the conventional cell."]}, "run_times": {"relaxation_and_ground_state": ["The learned potential PET-MAD, first guess at the structure, which DFT may not use (8 atoms): 20 s on 4 vCPUs (AMD EPYC).", "Our DFT code, r²SCAN+rVV10 single point, 3 runs (8 atoms): from 7 s to 17 s (both of those: 48 k-points, spin-polarised) on 4 vCPUs, summing to 31 s.", "Our DFT code, r²SCAN+rVV10 relaxation, 3 runs (8 atoms): from 9 s (32 k-points, 4 steps) to 25 s (48 k-points, 7 steps) on 4 vCPUs (Intel Xeon), summing to 54 s.", "Our DFT code, r²SCAN+rVV10 relaxation (8 atoms, 180 k-points, 3 steps): 5 s on 16 vCPUs (AMD EPYC).", "Our DFT code, r²SCAN+rVV10 single point with band energies (8 atoms, 48 k-points, bands at 122 k-points): 5 s on 16 vCPUs (AMD EPYC).", "Our DFT code, r²SCAN+rVV10 single point with band energies, 2 runs (8 atoms, 48 k-points): 8 s (bands at 30 k-points) and 15 s (bands at 50 k-points) on 4 vCPUs (Intel Xeon).", "Our DFT code, r²SCAN+rVV10+SOC single point with band energies (8 atoms, 32 k-points, bands at 13 k-points): 6 s on 16 vCPUs (AMD EPYC).", "Together these used 13 vCPU-minutes."]}}